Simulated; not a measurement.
{"subject": "Segregation of Cu in place of Al to the coincidence interface of Al-terminated θ-CuAl2(001) with N-terminated WC-type TaN(0001)", "series": ["Guests in place of Al at the coincidence interface of Al-terminated θ-CuAl2(001) with N-terminated WC-type TaN(0001), in which the guest changes", "Cu in place of Al at the interfaces of CuAl2 (θ phase), in which the other material or the faces that meet changes"], "method": "Plane-wave PAW r²SCAN, at a cutoff of 510 eV, with no spin–orbit coupling, zero-point energy or entropy. The periodic cell has 210 sites and one guest for every 1.08 nm² of the interface, 8.5 Å from its images. Its size is fixed, and its second interface, whose atoms are held, is 13.8 Å away across the CuAl2. The learned potential PET-MAD proposed forms at the interface from 90 starts. r²SCAN relaxed 8 of those forms, mostly the likeliest to be lowest. The perfect crystal, in a cell of 96 sites, was searched likewise. A guest beside a vacancy wasn't tried, and a large one may lie lower there. Nor was it tried on the sites of the TaN or inside that, where it may lie lower. Relaxations ran to 0.015 eV/Å, looser than the program's default, on 4 k-points with a Gaussian smearing of 0.25 eV. Each energy is a single point on 24 k-points, at a smearing of 0.15 eV, with a search for lower electronic states, extrapolated to no smearing. In those the program solves a few k-points and interpolates to the rest, which isn't its default, and the search's trials take a coarser mesh. The other cells' meshes are about as dense. The other methods are such single points on r²SCAN's lowest structures, scaled to their own volume of CuAl2: PBEsol (480 eV, lengths × 1.0011) and RPBE (480 eV, lengths × 1.0199). Neighbours are an element's atoms up to 1.25 times as far as its nearest. A Bader charge is left out where the program warned that the basins are ill-defined. A segregation energy is a form's energy less that of the guest's lowest form in the perfect crystal, so a negative one means that the interface binds it. Whether the guest would dissolve or precipitate isn't tested.", "known_errors": "In our tests on 6 cases at interfaces, twice the area moved the lowest segregation energy by 0.04 eV on average (8% of the mean size, and at most 0.11 eV), and the change in the work of separation by 0.07 eV on average (8% of the mean size, and at most 0.18 eV). Harder searches on other potentials found a form over 0.05 eV lower, in the bulk or at the interface, in none of 20 random cases, and on the faces in 4 of 20. None of those tests had a compound wire or SiO2. ", "lab_check": "Too few measurements could be compared to pass or fail our segregation energies at interfaces. Against the only one, a loosely measured enthalpy at Al's interface with Al₂O₃, r²SCAN bound the guest too weakly, by 57% of the measured size.", "clean_interface": {"method": "r²SCAN", "surface_cells_of_wire_and_partner": [3, 15], "angle_between_their_shortest_lattice_vectors_deg": 15.0, "wire_strain_percent": 0, "partner_principal_strains_percent": [0.1, -3.7], "wire_thickness_A": 13.8, "partner_thickness_A": 9.8, "wire_atoms_in_a_full_layer": 18, "wire_atoms_added_at_the_interface": 15, "wires_outer_layers": [{"atoms": 14, "spacing_from_the_partners_first_layer_A": 1.09}], "pairs_across_the_interface": {"Al-N": {"shortest_A": 1.87, "within_2.3_A": {"pairs_per_nm2": 38.9, "mean_A": 1.99}}, "Al-Ta": {"shortest_A": 2.94, "within_3.49_A": {"pairs_per_nm2": 38.9, "mean_A": 3.05}}, "Cu-N": {"shortest_A": 3.08}}, "work_of_separation_J_m2": 5.45, "parted_face": "The faces keep the interface's own arrangement or number of atoms, so they aren't both perfect.", "work_of_parting_one_layer_within_the_wire_J_m2": 2.54, "found_by": "learned potentials' searches over translations and the number of the wire's formula units, with the lowest forms relaxed in r²SCAN. The orientation and termination were chosen, and the interface was kept sharp.", "antisites": "The clean interface already has Cu on or near sites of the crystal's Al (2.6 to 3.2 Å from the plane) and Al on a site of the crystal's Cu (3.6 Å from the plane). Sites here are named by their atoms in the clean cell. So a guest or vacancy in such an atom's place is really on the other sublattice, and its binding includes that antisite's removal, while the other element in its place restores the crystal's order."}, "in_the_perfect_crystal": [{"form": "in place of Al", "r²SCAN": {"site_without_the_guest": {"neighbours": "4 Cu at a mean 2.56 Å and 11 Al at a mean 3.04 Å", "Voronoi_volume_A3": 15.6}, "guest_to_neighbours_A": {"Cu": [2.57, 2.57, 2.57, 2.57], "Al": [2.62, 2.72, 2.73, 3.05, 3.06, 3.06, 3.06, 3.12, 3.12, 3.21, 3.21]}, "guest_Voronoi_volume_A3": 15.1, "largest_move_of_the_host_A": 0.12, "guest_Bader_charge_e": -0.35}}], "at_the_interface": [{"form": "in place of Al, 2.9 Å from the plane", "such_places_per_nm2": 0.93, "r²SCAN": {"site_without_the_guest": {"neighbours": "4 Cu at a mean 2.77 Å and 8 Al at a mean 2.83 Å", "Voronoi_volume_A3": 15.5}, "guest_to_neighbours_A": {"Cu": [2.45, 2.87, 2.98], "Al": [2.54, 2.6, 2.61, 2.73, 2.75, 2.78, 2.79, 3.02]}, "guest_Voronoi_volume_A3": 14.7, "largest_move_of_the_host_A": 0.14, "guest_Bader_charge_e": -0.98, "segregation_energy_eV": -0.67}}, {"form": "in place of Al, 2.8 Å from the plane", "such_places_per_nm2": 0.93, "r²SCAN": {"site_without_the_guest": {"neighbours": "3 Cu at a mean 2.51 Å and 9 Al at a mean 2.85 Å", "Voronoi_volume_A3": 14.7}, "guest_to_neighbours_A": {"Cu": [2.42, 2.61, 2.64], "Al": [2.52, 2.6, 2.7, 2.8, 2.82, 2.83, 2.92, 2.93, 2.95]}, "guest_Voronoi_volume_A3": 14.1, "largest_move_of_the_host_A": 0.13, "segregation_energy_eV": -0.53}}, {"form": "in place of Al, 2.7 Å from the plane", "such_places_per_nm2": 0.93, "r²SCAN": {"site_without_the_guest": {"neighbours": "5 Cu at a mean 2.51 Å, 6 Al at a mean 2.86 Å and 3 N at a mean 3.80 Å", "Voronoi_volume_A3": 14.1}, "guest_to_neighbours_A": {"Al": [2.35, 2.56, 2.69, 2.77], "Cu": [2.47, 2.49, 2.49, 2.52, 2.63], "N": [3.22, 3.82, 3.96]}, "guest_Voronoi_volume_A3": 13.4, "largest_move_of_the_host_A": 0.19, "guest_Bader_charge_e": -0.91, "segregation_energy_eV": -0.51}}, {"form": "in place of Al, 2.8 Å from the plane (the roomiest site)", "such_places_per_nm2": 0.93, "r²SCAN": {"site_without_the_guest": {"neighbours": "7 Al at a mean 2.85 Å and 4 Cu at a mean 2.81 Å", "Voronoi_volume_A3": 17.9}, "guest_off_that_site_A": 0.34, "guest_to_neighbours_A": {"Al": [2.54, 2.64, 2.64, 2.71, 2.75, 2.75, 2.86], "Cu": [2.91, 2.93, 2.97, 3.07]}, "guest_Voronoi_volume_A3": 16.9, "largest_move_of_the_host_A": 0.14, "guest_Bader_charge_e": -0.76, "segregation_energy_eV": -0.45}}, {"form": "in place of Al, 2.9 Å from the plane", "such_places_per_nm2": 0.93, "r²SCAN": {"site_without_the_guest": {"neighbours": "2 Cu at a mean 2.60 Å and 11 Al at a mean 2.98 Å", "Voronoi_volume_A3": 16.8}, "guest_off_that_site_A": 0.42, "guest_to_neighbours_A": {"Al": [2.56, 2.65, 2.71, 2.72, 2.73, 2.77, 2.79, 2.94, 3.16], "Cu": [2.78, 2.91], "N": [3.52, 3.57, 3.65]}, "guest_Voronoi_volume_A3": 16.1, "largest_move_of_the_host_A": 0.14, "segregation_energy_eV": -0.43}}, {"form": "off its site, 2.4 Å from the plane, with one Al site left empty 2.2 Å away", "such_places_per_nm2": 0.93, "r²SCAN": {"site_without_the_guest": {"neighbours": "3 N at a mean 2.00 Å and 9 Al at a mean 2.90 Å", "Voronoi_volume_A3": 12.6}, "guest_off_that_site_A": 2.22, "guest_to_neighbours_A": {"Al": [2.37, 2.38, 2.42, 2.5, 2.51, 2.7, 2.7], "N": [2.97], "Cu": [3.03, 3.58]}, "guest_Voronoi_volume_A3": 14.7, "largest_move_of_the_host_A": 0.76, "segregation_energy_eV": -0.33}}, {"form": "in place of Al, 0.6 Å from the plane (the tightest site)", "such_places_per_nm2": 0.93, "r²SCAN": {"site_without_the_guest": {"neighbours": "3 N at a mean 1.99 Å and 3 Cu at a mean 2.50 Å", "Voronoi_volume_A3": 10.6}, "guest_to_neighbours_A": {"N": [2.09, 2.12, 2.24], "Cu": [2.38, 2.42, 2.49], "Al": [2.77, 2.8, 2.83, 2.83, 2.86, 2.88]}, "guest_Voronoi_volume_A3": 11.2, "largest_move_of_the_host_A": 0.1, "guest_Bader_charge_e": 0.29, "segregation_energy_eV": 1.18}}], "lowest_form": {"segregation_energy_eV": {"r²SCAN": -0.67, "PBEsol": -0.64, "RPBE": -0.61}, "agreement": "The methods agree on the sign. In r²SCAN, PBEsol and RPBE the interface binds the guest. They span 0.06 eV, or 9% of the largest."}, "cohesion": {"method": "The cell is parted between its two materials by 13 Å of vacuum, with a dipole correction, and relaxed. The change in the work of separation is the guest's energy on the faces less that in its lowest form at the interface (Rice and Wang's measure), so a positive one strengthens it and a negative one embrittles it. This is ideal brittle parting, with no plasticity, and it matters only as far as the guest gathers there. r²SCAN relaxed 5 of the potential's forms on the faces. The two materials stay joined at the cell's second interface.", "lab_check": "This sort missed its lab check, of the sign of a guest's effect on adhesion. With the guest in the lowest form that counted on either face, r²SCAN (in some cases r²SCAN+rVV10) had the right sign in 12 of 13 cases where it lowers a measured adhesion, and in 6 of 11 where it raises one (3 of 11 before we found values on oxides' faces unsound, and stopped counting them). With the guest kept on the wire's face those were 9 of 13 and 9 of 11. Most of the measurements are loose, and a bare face can be far more reactive than a real one.", "doubts": ["Some of these results are doubtful; see the notes after them."], "with_the_guest_on_the_face_of_the_wire": {"form": "in place of Al, 3.5 Å beneath the outermost plane of the face of CuAl2", "r²SCAN": {"site_without_the_guest": {"neighbours": "2 Cu at a mean 2.66 Å and 8 Al at a mean 2.74 Å", "Voronoi_volume_A3": 15.3}, "guest_off_that_site_A": 0.41, "guest_to_neighbours_A": {"Al": [2.4, 2.45, 2.49, 2.5, 2.54, 2.55, 2.57], "Cu": [2.47]}, "guest_Voronoi_volume_A3": 13.3, "largest_move_of_the_host_A": 0.75, "change_in_work_function_eV": 0.05, "segregation_energy_eV": -1.36}, "change_in_work_of_separation_eV_per_guest": {"r²SCAN": -0.7, "PBEsol": -0.66, "RPBE": -0.54}, "at_this_coverage": {"r²SCAN": {"J_m2": -0.1, "percent_of_the_clean_work": -1.9}}, "agreement": "The methods agree on the sign. In r²SCAN, PBEsol and RPBE it lowers the work of this parting, which may not be the easiest. They span 0.16 eV, or 23% of the largest."}, "with_the_guest_on_the_face_of_the_other_material": "No form there counted, so there's no value, though that parting may be the easier one.", "notes_on_the_results": {"doubts": ["Relaxed again without the guest, the host of the form on the CuAl2 ends in another form, 0.21 eV below the clean parted cell in r²SCAN. The guest's energies there count from that host. If it takes that form only once the guest has gone, they're too high by as much.", "The clean CuAl2 parts more easily within itself, so this isn't where the joint would break, and its own atoms may also gain by staying on the other face.", "So its faces are metastable, and the value of a guest that disturbs them is unsure by up to about 1.4 eV."]}}, "structure": {"about": "The lowest form at the interface, relaxed in r²SCAN, in Å, from the guest outwards. The interface is normal to z.", "cell": [[6.001, 6.001, 0.0], [-12.001, 6.001, 0.0], [1.585, -1.301, 23.64]], "atoms": "Cu 0.00 0.00 0.00; Cu 1.67 -1.77 0.25; Al -0.98 0.95 2.14; Al 0.81 1.01 -2.25; Al -1.09 -0.98 -2.16; Al -0.49 2.68 -0.16; Al -2.72 0.37 -0.19; Al 1.84 0.11 2.09; Al -0.15 -1.85 2.09; Cu -1.97 -2.09 0.13; Cu 2.78 0.01 -1.06; Al 2.18 2.09 0.00; Cu -0.08 -3.02 -1.08; Al 1.89 -2.00 -2.26; N 0.65 1.31 3.26; N -1.34 -0.68 3.24; Al -2.21 2.10 -2.31; Al 1.04 2.94 2.24; Al -2.97 -1.09 2.19; N 1.46 -1.49 3.28; N -2.15 2.12 3.26; Al 2.77 -2.78 2.16; Cu 2.84 0.02 -3.50; Cu 4.21 -1.60 0.16; Cu -3.07 0.01 -3.32; Cu -0.14 2.98 -3.41; Al 1.69 -4.26 0.04; Cu -0.11 -3.00 -3.48; Al -3.28 3.40 -0.05; Ta 0.26 -0.29 4.73; Al -1.80 3.77 2.24; N 3.43 0.51 3.25; Al -3.80 1.77 2.23; N -0.54 -3.45 3.24; Al -1.04 0.98 -4.56; Al 0.89 -0.99 -4.62; Cu -4.60 -1.49 0.25; Al 3.82 2.07 -2.26; Al 3.84 2.14 2.19; Al 4.88 0.97 0.03; Al -4.15 -2.03 -2.14; Cu -5.15 1.05 0.28; N -0.14 4.10 3.32; Al 4.72 -0.68 2.29; N -4.12 0.10 3.31; Al 0.64 -4.75 2.31; Al -2.22 -2.08 -4.45; Ta -0.55 2.51 4.76; N -3.34 -2.69 3.30; Al 1.80 1.96 -4.71; Ta -2.54 0.52 4.75; Al 4.82 -0.97 -2.28; Ta 2.25 1.71 4.74; Al -1.12 4.94 -2.24; Ta -1.74 -2.28 4.74; Al -5.08 0.84 -2.19; Ta 3.05 -1.09 4.74; Ta 1.06 -3.08 4.74; N 4.28 -2.31 3.29; N 2.28 -4.30 3.30; Cu 4.14 -4.25 0.27; Al 3.78 -4.01 -2.23; Al -5.74 -0.30 2.23; Al -4.09 4.02 -2.46; Al 3.84 -2.10 -4.57; N 0.65 1.31 6.18; N -1.34 -0.68 6.18; Al 1.93 -3.96 -4.64; Al -4.08 2.00 -4.62; Al -2.14 3.96 -4.68; N 1.46 -1.48 6.18; Cu -3.05 0.09 -5.82; Cu 2.92 -0.15 -5.91; Cu -0.06 -3.07 -5.86; N -2.89 4.93 3.36; N -4.96 2.85 3.35; Ta -3.36 3.33 4.73; Cu 6.65 -0.77 -0.36; Al -0.93 -0.87 -6.60; Cu -0.16 3.13 -5.97; Ta -4.54 -1.49 4.77; Cu -3.10 5.91 -1.03; Al 4.93 0.90 -4.54; Al -6.04 2.95 -0.83; Al -5.17 -0.93 -4.45; N -2.15 2.12 6.19; Al 5.54 -3.54 2.20; Al 3.50 -5.57 2.22; Ta 5.04 0.93 4.76; N 6.20 -0.24 3.36; N 3.45 0.51 6.18; N -0.54 -3.48 6.18; Cu -7.18 -0.86 0.27; Al 6.81 0.91 -2.36; Ta 3.86 -3.89 4.78; Ta -5.34 1.30 4.78; N -0.15 4.11 6.20; N -4.14 0.12 6.20; N -3.34 -2.69 6.18; Cu -6.14 2.95 -3.38; Cu -3.14 6.00 -3.52; Ta 0.26 -0.29 7.64; N -6.92 0.89 3.34; Al -2.04 1.94 -7.24; Ta 5.88 -1.89 4.73; Al 1.76 -1.84 -7.37; N 4.26 -2.28 6.20; N 2.25 -4.29 6.20; Al -3.87 -2.03 -6.61; Al 3.85 1.97 -6.73; Ta -0.55 2.51 7.64; Ta -2.54 0.52 7.65; Ta 2.26 1.71 7.63; Ta -1.74 -2.28 7.64; Al 6.77 -0.96 -4.61; Al 0.66 2.06 -8.02; Ta 3.06 -1.09 7.65; Ta 1.06 -3.09 7.65; Al -7.07 0.93 -4.49; N -2.95 4.92 6.20; N -4.95 2.92 6.20; Al 5.05 -0.99 -6.83; Cu 2.51 0.39 -8.33; Cu 0.02 -0.24 -8.73; Cu -2.63 -0.39 -8.33; Cu -0.36 -2.79 -8.30; Ta -7.34 -0.69 4.79; Al -4.07 3.97 -6.72; N 6.25 -0.28 6.19; Al 1.12 -4.74 -7.33; Al 3.74 -3.83 -7.00; Cu -6.13 2.81 -5.90; Ta -3.35 3.32 7.66; Ta -4.54 -1.48 7.64; Al -4.67 1.14 -7.63; Cu -3.09 6.08 -5.92; N 0.64 1.32 9.06; Ta 7.86 0.10 4.74; N -1.34 -0.68 9.08; Ta 5.06 0.91 7.65; N 1.46 -1.49 9.07; N -6.95 0.92 6.22; Ta 3.86 -3.89 7.68; Ta -5.34 1.32 7.67; N -2.15 2.11 9.08; Cu -1.24 3.82 -8.82; Al -6.81 -0.53 -6.90; N 3.45 0.52 9.07; N -0.56 -3.47 9.07; Ta 5.86 -1.88 7.66; Al -2.86 -2.86 -9.00; N -0.15 4.11 9.07; N -4.14 0.12 9.08; N -3.35 -2.68 9.05; Cu -3.62 3.18 -8.84; Cu -4.99 -1.27 -8.67; Al 4.93 0.79 -8.92; N 4.26 -2.28 9.10; N 2.26 -4.30 9.11; Ta 0.29 -0.29 10.54; Ta -7.35 -0.68 7.67; Cu -2.93 5.91 -8.38; N -4.95 2.92 9.10; N -2.95 4.92 9.11; Al 1.03 -1.45 -10.64; Ta -0.53 2.52 10.54; Ta 2.24 1.72 10.48; Al -1.80 -0.63 -10.70; Ta -2.53 0.49 10.57; Ta -1.78 -2.27 10.59; Cu -6.39 2.92 -8.44; Ta 7.86 0.11 7.67; Cu 6.68 -0.92 -8.70; Ta 1.06 -3.11 10.53; Ta 3.02 -1.07 10.56; Al 0.66 3.04 -10.60; N 6.25 -0.28 9.11; Cu 1.19 -4.88 -9.92; Cu -0.95 -3.40 -10.55; Al 2.96 0.82 -10.72; Al -2.42 2.22 -10.69; Al 4.31 -1.52 -10.26; N -6.95 0.92 9.11; Ta -4.56 -1.48 10.50; Ta -3.35 3.32 10.57; N -0.14 -0.26 -11.69; Ta 5.03 0.96 10.54; N 2.69 -0.96 -11.50; Ta -5.35 1.30 10.58; Ta 3.88 -3.90 10.62; N 1.80 1.88 -11.73; N -2.85 0.64 -11.67; N -0.91 2.61 -11.73; N 0.69 -2.94 -11.72; N -2.14 -2.12 -11.77; Al -6.13 -0.21 -10.56; Ta 5.86 -1.88 10.58; Al -3.26 5.10 -10.67; Al -5.37 2.94 -10.68; N 4.56 1.04 -11.75; N -3.71 3.41 -11.66; N 3.49 -3.77 -11.72; N -5.02 -1.39 -11.75; Ta -7.34 -0.67 10.58; N -1.71 5.42 -11.71; Al -8.32 1.87 -9.87; N 5.50 -1.83 -11.70; N -5.72 1.37 -11.67; Ta 7.86 0.10 10.64; N 7.53 0.18 -11.72"}, "run_times": ["relaxations with the learned potential PET-MAD, which propose the guest's sites, 3 runs (96 to 210 atoms): 46 to 1,812 s each on 16 vCPUs (AMD EPYC, Intel Xeon).", "r²SCAN relaxation, 2 runs (96 atoms): 72 to 94 s each on 8 vCPUs (AMD EPYC).", "r²SCAN single point, with a search for lower electronic states, in the DFT code, 2 runs (96 atoms): 284 to 359 s each on 8 vCPUs (AMD EPYC).", "PBEsol stresses of the perfect crystal, for its lattice, in the DFT code (6 atoms): 51 s on 16 vCPUs (AMD EPYC).", "PBEsol single point, with a search for lower electronic states, in the DFT code, 2 runs (96 atoms): 128 to 186 s each on 8 vCPUs (AMD EPYC, Intel Xeon).", "RPBE stresses of the perfect crystal, for its lattice, in the DFT code (6 atoms): 49 s on 16 vCPUs (AMD EPYC).", "RPBE single point, with a search for lower electronic states, in the DFT code, 2 runs (96 atoms): 137 to 235 s each on 8 vCPUs (AMD EPYC).", "r²SCAN relaxation, 7 runs (210 atoms): 14 to 32 s each on one H100.", "r²SCAN relaxation, 15 runs (210 atoms): 276 to 1,689 s each on 16 vCPUs (AMD EPYC, AMD EPYC 9755, Intel Xeon, Intel Xeon 6975P-C).", "r²SCAN single point, with a search for lower electronic states, in the DFT code, 5 runs (210 atoms): 59 to 226 s each on one H100.", "r²SCAN single point, with a search for lower electronic states, in the DFT code, 7 runs (210 atoms): 1,018 to 2,222 s each on 16 vCPUs (Intel Xeon).", "PBEsol single point, with a search for lower electronic states, in the DFT code (210 atoms): 829 s on 16 vCPUs (Intel Xeon 6975P-C).", "PBEsol single point, with a search for lower electronic states, in the DFT code, 5 runs (210 atoms): 38 to 74 s each on one H100.", "RPBE single point, with a search for lower electronic states, in the DFT code (210 atoms): 912 s on 16 vCPUs (Intel Xeon 6975P-C).", "RPBE single point, with a search for lower electronic states, in the DFT code, 5 runs (210 atoms): 44 to 84 s each on one H100."]}